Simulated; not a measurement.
{"formula": "RhGa3", "space_group": "P4_2/mnm", "property": "relaxed structure and ground state", "method": {"name": "r²SCAN0", "program": "dft", "in_general": "The crystal is relaxed with density functional theory in a plane-wave PAW code, using r²SCAN0, a hybrid of r²SCAN with a quarter of exact exchange, with spin. DFT starts from a learned potential's guess (PET-MAD or PET-OMat) where that lies near the starting structure, and from the starting structure too where the guess goes far. A few collinear magnetic orders are tried wherever a moment survives, and the relaxation keeps the starting symmetry unless such an order lowers it. All this is at 0 K, for perfectly ordered crystals, without zero-point energy, spin–orbit coupling, a Hubbard U or long-range dispersion forces. Here r²SCAN relaxes each crystal first and searches its magnetic orders. r²SCAN0 then relaxes it again on a coarser k-mesh, and its energy is corrected to the usual mesh by the change that r²SCAN shows between the two. In HSE06, where we tested it, that leaves an error of about 2 meV per atom in an insulator, and up to 20 in a metal. Where both functionals give a crystal no moments and a gap of over 0.15 eV, and r²SCAN shows that the coarser mesh displaces its structure, that is corrected in the same way."}, "notes": ["r²SCAN0 began from r²SCAN's result, and ran on a coarser k-mesh. Its energy is corrected to the usual mesh by the change that r²SCAN shows between the two, which in a metal leaves it uncertain by 5 to 20 meV per atom."], "values": {"volume_Å3_per_atom": 16.89, "density_g_per_cm3": 7.67, "formation_energy_eV_per_atom": -0.615, "band_gap_eV": 0.0, "magnetic_order": "none"}, "structure": {"cell": {"a": 6.449, "c": 6.498}, "sites": [["Rh", "4f", 0.1587, 0.1587, 0], ["Ga", "4c", 0, 0.5, 0], ["Ga", "8j", 0.3589, 0.3589, 0.2443]], "relaxed_in": "r²SCAN0", "starting_structure": "a calculated one from the Materials Project", "before_relaxation": {"space_group": "P4_2/mnm", "cell": {"a": 6.484, "c": 6.594}, "sites": [["Rh", "4f", 0.1601, 0.1601, 0], ["Ga", "4c", 0, 0.5, 0], ["Ga", "8j", 0.3571, 0.3571, 0.2493]]}}, "notes_on_the_results": {"notes": ["Relaxed RhGa₃: space group P4_2/mnm, 16 atoms in the primitive cell, 16.89 Å³ per atom, 7.67 g/cm³", "Neighbours: Rh has 8 Ga (2 at 2.42, 2 at 2.43 and 4 at 2.55 Å) and 1 Rh at 2.89 Å. Ga1 has 2 Rh at 2.43 Å (180° apart) and 8 Ga (4 at 2.95 and 4 at 2.99 Å). Ga2 has 3 Rh (1 at 2.42 and 2 at 2.55 Å) and 5 Ga (1 at 2.57, 2 at 2.95 and 2 at 2.99 Å).", "Formation energy: −0.615 eV per atom, from fcc Rh (space group Fm-3m) and α-Ga (space group Cmce).", "Magnetism: no moments. No lower state with moments came from a search in r²SCAN, or from a start with high spins in r²SCAN0.", "r²SCAN had relaxed the crystal to 17.28 Å³ per atom.", "Band gap (r²SCAN0): none, so it is a metal."]}, "run_times": {"this_calculation": ["r²SCAN single point, 6 runs (16 atoms): from 12 s (128 k-points, light settings) to 70 s (320 k-points) on 4 vCPUs, summing to 3.0 min.", "r²SCAN relaxation (16 atoms, 128 k-points, 7 steps): 16 s on 16 vCPUs (AMD EPYC).", "r²SCAN0 single point (16 atoms, 54 k-points): 2.3 min on 16 vCPUs (Intel Xeon).", "r²SCAN0 single point, 2 runs (16 atoms, 54 k-points, spin-polarised): 3.2 to 4.1 min each on 32 vCPUs (Intel Xeon).", "r²SCAN0 relaxation (16 atoms, 54 k-points, 6 steps): 12 min on 16 vCPUs (Intel Xeon).", "Together these used 8.0 vCPU-hours."]}}